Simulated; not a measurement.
{"material": "amorphous Hf₇₅Al₁₉Si₆ oxide", "family": "amorphous high-κ oxides", "design": {"base": "Hf", "second": "Si", "second_percent": 6, "third": "Al", "third_percent": 19, "fourth": null, "fourth_percent": 0, "nitrogen": 0}, "nominal_atomic_percent": {"Al": 6.54, "Hf": 25.82, "O": 65.58, "Si": 2.07}, "method": "One cell of this glass, which learned potentials quenched from the melt and DFT then relaxed. One cell's values scatter about the glass's. Springs kept the hot anions from pairing. So fast a quench leaves more disorder than a real glass has, and the composition may really crystallise or unmix. VASP then calculated the cells in r²SCAN+rVV10 at one k-point, without spin. A cell counts as relaxed if no force is over 0.15 eV/Å. A learned potential proposes how the ions follow a strain or a field, and directions in which it slides are pinned. That can leave one cell's modulus a fifth too high. The moduli are Voigt's averages, an upper bound. Neighbours are counted within 1.32 times the cation's usual distance to its three nearest anions, and their means are over the cations. The mean bond length averages each kind of bond's median. The formation energy is from the elements' crystals and molecules, whose runs had their own cutoff and k-meshes, with no correction. The electrons' responses are plain r²SCAN's. The spectrum is of independent electrons on a finer mesh, with the empty bands raised by HSE06's shift. Tauc's line is fitted where α is 30,000 to 200,000 per cm, and no gap is given where it ends well below the cells' lowest transitions. The index is at 633 nm, from ε∞ in a finite field, with that spectrum's dispersion.", "check_against_measurements": {"summary": "Against measurements on dense films and bulk glasses of oxides and oxynitrides, this method's mean error, and its root-mean-square error in a change, were: density 1% low and 5% (45 cases); Young's modulus 18% low and 21% (29 cases); index 1% high and 3% (34 cases); dielectric constant κ 3% low and 37% (76 cases); Tauc gap 13% low and 23% (31 cases, and 1 with no value). Over amorphous materials of all sorts, they were 1% high and 2% for 50 bond lengths, and 1% high and 13% for 53 coordination numbers. No formation energy or thermal conductivity was compared.", "properties": {"density": {"bar": "met", "least_change_taken_as_resolved": "12%"}, "Young's modulus": {"bar": "missed, with an error in a change of 21% (23% among films), against a bar of 11% and 64% for predicting no change", "least_change_taken_as_resolved": "26%"}, "refractive index": {"bar": "missed, with an error in a change of 4.1% among films, against a bar of 3.5% and 19% for predicting no change", "least_change_taken_as_resolved": "7%"}, "dielectric constant κ": {"bar": "missed, with an error in a change of 37% (45% among films), against a bar of 15% and 90% for predicting no change", "least_change_taken_as_resolved": "57%"}, "Tauc gap": {"bar": "missed, with an error in a change of 23%, against a bar of 9% and 39% for predicting no change", "least_change_taken_as_resolved": "26%"}, "mean bond length": {"bar": "missed, with an error in a change of 2.7% among films, against a bar of 2% and 22% for predicting no change", "least_change_taken_as_resolved": "4%"}, "mean coordination number": {"bar": "missed, with an error in a change of 13% (15% among films), against a bar of 10% and 69% for predicting no change", "least_change_taken_as_resolved": "17%"}}}, "atoms_in_the_cell": {"Al": 6, "Hf": 26, "O": 65, "Si": 2}, "density_g_per_cm3": 7.672, "youngs_modulus_gpa": 123.673, "mean_coordination": 5.618, "mean_bond_length_angstrom": 2.03, "formation_energy_ev_per_atom": -3.529, "static_dielectric_constant": 13.824, "refractive_index": 1.949, "tauc_gap_ev": 5.513, "bulk_modulus_gpa": 107.511, "shear_modulus_gpa": 47.266, "electronic_dielectric_constant": 3.699, "hse06_gap_between_levels_at_gamma_ev": 5.13, "failures": [], "structure_from_the_learned_potential": {"cubic_cell_side_angstrom": 10.839, "positions_angstrom": {"Al": [[8.426, 7.565, 4.975], [1.779, 2.312, 1.093], [10.389, 9.632, 6.318], [1.303, 7.686, 2.081], [8.457, 6.461, 10.272], [9.963, 3.576, 10.281]], "Hf": [[5.223, 9.295, 10.104], [1.993, 5.182, 7.142], [3.54, 2.461, 4.046], [8.043, 5.18, 6.947], [6.906, 1.536, 3.892], [2.7, 9.978, 7.122], [5.225, 4.338, 6.004], [6.031, 9.399, 5.002], [8.784, 9.384, 0.36], [9.774, 1.346, 1.185], [0.658, 7.789, 9.036], [5.347, 5.317, 9.55], [3.77, 6.359, 3.81], [4.176, 9.757, 2.37], [6.794, 1.9, 0.172], [4.72, 4.141, 1.51], [6.653, 7.264, 1.895], [0.161, 5.672, 4.48], [9.957, 2.423, 4.512], [1.622, 0.045, 3.956], [5.651, 0.846, 8.123], [1.625, 2.285, 6.412], [1.52, 10.191, 0.119], [8.363, 8.593, 8.046], [9.08, 1.753, 7.678], [4.338, 7.414, 7.256]], "O": [[3.521, 9.705, 0.406], [10.21, 2.201, 9.179], [2.453, 1.613, 10.432], [9.085, 3.71, 7.404], [3.06, 3.057, 1.991], [4.892, 6.349, 5.624], [2.123, 6.125, 5.186], [1.966, 3.386, 8.295], [3.316, 0.66, 2.976], [2.9, 0.733, 5.54], [2.063, 9.262, 2.722], [4.206, 4.361, 3.768], [9.127, 10.418, 7.304], [9.352, 6.224, 5.567], [4.68, 8.239, 3.558], [3.899, 5.14, 0.001], [5.145, 7.467, 9.088], [7.003, 4.786, 5.313], [9.64, 8.871, 4.844], [6.725, 6.154, 10.814], [5.409, 2.424, 4.961], [10.641, 1.531, 6.332], [0.923, 5.946, 8.553], [0.227, 3.011, 0.754], [3.228, 3.489, 5.926], [8.199, 2.128, 5.398], [0.059, 7.039, 3.095], [5.821, 3.606, 10.643], [4.24, 9.033, 6.001], [10.427, 0.305, 4.128], [5.558, 0.467, 10.216], [4.324, 2.28, 8.452], [5.843, 8.934, 1.2], [1.019, 0.784, 1.707], [9.613, 5.226, 10.244], [6.251, 4.499, 7.787], [7.334, 1.65, 8.786], [6.042, 2.402, 2.114], [9.539, 9.713, 2.234], [0.634, 4.129, 6.039], [1.561, 9.666, 9.018], [7.939, 0.325, 0.815], [6.171, 0.015, 6.396], [3.915, 5.444, 7.801], [10.353, 8.222, 7.384], [1.026, 8.231, 0.364], [7.967, 6.606, 8.438], [10.332, 10.59, 10.718], [7.313, 7.859, 3.701], [2.459, 7.86, 7.575], [2.603, 6.571, 2.298], [1.186, 9.782, 5.753], [7.83, 10.503, 4.258], [8.601, 2.758, 0.297], [8.818, 1.826, 2.904], [7.341, 8.177, 6.283], [4.388, 10.012, 8.374], [2.167, 0.972, 7.935], [8.455, 7.486, 1.033], [1.401, 2.176, 4.23], [5.389, 5.853, 2.36], [10.223, 4.143, 3.617], [5.588, 10.72, 3.529], [9.552, 8.066, 9.737], [7.292, 9.316, 9.594]], "Si": [[9.274, 10.056, 3.752], [2.783, 2.126, 8.928]]}}, "structure_relaxed_by_dft": {"cubic_cell_side_angstrom": 10.848, "positions_angstrom": {"Al": [[8.437, 7.572, 4.973], [1.785, 2.299, 1.113], [10.398, 9.636, 6.32], [1.313, 7.706, 2.082], [8.454, 6.475, 10.276], [9.985, 3.565, 10.304]], "Hf": [[5.218, 9.313, 10.123], [2.006, 5.189, 7.142], [3.539, 2.457, 4.052], [8.05, 5.19, 6.943], [6.906, 1.521, 3.908], [2.706, 9.995, 7.116], [5.228, 4.331, 6.013], [6.029, 9.381, 4.996], [8.793, 9.402, 0.347], [9.777, 1.322, 1.232], [0.664, 7.803, 9.028], [5.348, 5.308, 9.553], [3.785, 6.366, 3.819], [4.162, 9.761, 2.382], [6.811, 1.899, 0.164], [4.743, 4.126, 1.524], [6.658, 7.256, 1.883], [0.157, 5.674, 4.494], [9.951, 2.437, 4.551], [1.609, 0.048, 3.962], [5.657, 0.854, 8.119], [1.627, 2.295, 6.426], [1.518, 10.229, 0.082], [8.368, 8.605, 8.054], [9.091, 1.744, 7.68], [4.34, 7.43, 7.277]], "O": [[3.515, 9.754, 0.409], [10.241, 2.251, 9.139], [2.443, 1.616, 10.441], [9.1, 3.693, 7.292], [3.079, 3.035, 1.996], [4.875, 6.352, 5.64], [2.125, 6.129, 5.188], [1.984, 3.398, 8.294], [3.317, 0.656, 2.997], [2.889, 0.737, 5.546], [2.071, 9.262, 2.754], [4.192, 4.364, 3.767], [9.14, 10.427, 7.314], [9.353, 6.228, 5.57], [4.693, 8.249, 3.579], [3.895, 5.084, 10.84], [5.128, 7.474, 9.124], [6.999, 4.791, 5.309], [9.644, 8.883, 4.847], [6.72, 6.173, 10.827], [5.405, 2.42, 4.977], [10.661, 1.517, 6.338], [0.925, 5.958, 8.552], [0.229, 2.981, 0.76], [3.235, 3.499, 5.933], [8.191, 2.078, 5.426], [0.081, 7.047, 3.11], [5.874, 3.63, 10.664], [4.236, 9.036, 6.012], [10.42, 0.319, 4.133], [5.582, 0.463, 10.204], [4.355, 2.316, 8.503], [5.817, 8.919, 1.206], [1.027, 0.77, 1.728], [9.575, 5.203, 10.235], [6.267, 4.496, 7.791], [7.345, 1.654, 8.786], [6.046, 2.393, 2.12], [9.565, 9.753, 2.224], [0.64, 4.136, 6.042], [1.542, 9.703, 8.997], [7.933, 0.32, 0.842], [6.175, 10.842, 6.402], [3.924, 5.456, 7.819], [10.359, 8.226, 7.384], [1.034, 8.269, 0.364], [7.963, 6.621, 8.448], [10.337, 10.624, 10.721], [7.329, 7.854, 3.691], [2.46, 7.881, 7.605], [2.643, 6.618, 2.285], [1.184, 9.786, 5.755], [7.826, 10.499, 4.247], [8.63, 2.718, 0.292], [8.807, 1.847, 2.934], [7.35, 8.178, 6.28], [4.399, 10.02, 8.373], [2.229, 0.99, 7.935], [8.458, 7.511, 1.017], [1.397, 2.177, 4.243], [5.39, 5.85, 2.363], [10.224, 4.149, 3.622], [5.584, 10.721, 3.539], [9.565, 8.082, 9.736], [7.29, 9.324, 9.605]], "Si": [[9.278, 10.066, 3.751], [2.8, 2.148, 8.946]]}}, "run_times": ["melt and quench on the learned potential PET-MAD-S 1.6 (with VASP's single points, to correct its pressure), 5 runs (96 to 104 atoms): 5,574 to 7,128 s each on 4 vCPUs (AMD EPYC).", "r²SCAN+rVV10 relaxation in VASP, 6 runs (96 to 104 atoms): 224 to 727 s each on 16 vCPUs (AMD EPYC, Intel Xeon).", "r²SCAN response to a field in VASP, 4 runs (96 to 104 atoms): 964 to 1,831 s each on 16 vCPUs (AMD EPYC, Intel Xeon).", "r²SCAN+rVV10 force constants in VASP, 4 runs (96 to 104 atoms): 486 to 741 s each on 16 vCPUs (AMD EPYC, Intel Xeon).", "r²SCAN+rVV10 elastic constants in VASP, 5 runs (96 to 104 atoms): 764 to 1,827 s each on 16 vCPUs (AMD EPYC, Intel Xeon).", "HSE06 levels in VASP, 4 runs (96 to 104 atoms): 253 to 365 s each on 16 vCPUs (AMD EPYC, Intel Xeon).", "r²SCAN optical spectrum in VASP, 4 runs (96 to 104 atoms): 489 to 596 s each on 16 vCPUs (AMD EPYC, Intel Xeon).", "melt and quench on the learned potential PET-MAD-S 1.6 (99 atoms): 4,615 s on 4 vCPUs (Intel Xeon).", "r²SCAN+rVV10 elastic constants in VASP, with no result: 1,323 s on 16 vCPUs (AMD EPYC)."]}